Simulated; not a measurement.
{"material": "amorphous In₆₀Ga₃₂Zn₈ oxide", "family": "amorphous oxide semiconductors", "design": {"base": "In", "second": "Zn", "second_percent": 8, "third": "Ga", "third_percent": 32, "fourth": null, "fourth_percent": 0}, "nominal_atomic_percent": {"Ga": 13.01, "In": 24.39, "O": 59.35, "Zn": 3.25}, "method": "One cell of this glass, which learned potentials quenched from the melt and DFT then relaxed. One cell's values scatter about the glass's. Springs kept the hot anions from pairing. So fast a quench leaves more disorder than a real glass has, and the composition may really crystallise or unmix. VASP then calculated the cells in r²SCAN+rVV10 at one k-point, without spin. A cell counts as relaxed if no force is over 0.15 eV/Å. A learned potential proposes how the ions follow a strain or a field, and directions in which it slides are pinned. That can leave one cell's modulus a fifth too high. The moduli are Voigt's averages, an upper bound. Neighbours are counted within 1.32 times the cation's usual distance to its three nearest anions, and their means are over the cations. The mean bond length averages each kind of bond's median. The formation energy is from the elements' crystals and molecules, whose runs had their own cutoff and k-meshes, with no correction. The electrons' responses are plain r²SCAN's. ε∞ is from our DFT code, by perturbation theory on a 3×3×3 mesh, with the cells as VASP had relaxed them. The ions' part of κ is VASP's, with Born charges from a finite field at one k-point. The spectrum is VASP's, of independent electrons on a 3×3×3 mesh, with the empty bands raised by HSE06's shift. Tauc's line is fitted where α is 30,000 to 200,000 per cm, and no gap is given where it ends well below the cells' lowest transitions. The index is at 633 nm, from our DFT code's ε∞, with that spectrum's dispersion.", "check_against_measurements": {"summary": "Against measurements on dense films and bulk glasses of oxides and oxynitrides, this method's mean error, and its root-mean-square error in a change, were: density 1% low and 5% (45 cases); Young's modulus 18% low and 21% (29 cases); index 1% high and 3% (34 cases); dielectric constant κ 3% low and 37% (76 cases); Tauc gap 13% low and 23% (31 cases, and 1 with no value). Over amorphous materials of all sorts, they were 1% high and 2% for 50 bond lengths, and 1% high and 13% for 53 coordination numbers. No formation energy or thermal conductivity was compared. Those cases had ε∞ from VASP's finite field at one k-point, so the index and κ with our DFT code's ε∞ haven't been compared with measurements.", "properties": {"density": {"bar": "met", "least_change_taken_as_resolved": "12%"}, "Young's modulus": {"bar": "missed, with an error in a change of 21% (23% among films), against a bar of 11% and 64% for predicting no change", "least_change_taken_as_resolved": "26%"}, "refractive index": {"bar": "missed, with an error in a change of 4.1% among films, against a bar of 3.5% and 19% for predicting no change", "least_change_taken_as_resolved": "7%"}, "dielectric constant κ": {"bar": "missed, with an error in a change of 37% (45% among films), against a bar of 15% and 90% for predicting no change", "least_change_taken_as_resolved": "57%"}, "mean bond length": {"bar": "missed, with an error in a change of 2.7% among films, against a bar of 2% and 22% for predicting no change", "least_change_taken_as_resolved": "4%"}, "mean coordination number": {"bar": "missed, with an error in a change of 13% (15% among films), against a bar of 10% and 69% for predicting no change", "least_change_taken_as_resolved": "17%"}}}, "atoms_in_the_cell": {"Ga": 13, "In": 25, "O": 60, "Zn": 3}, "density_g_per_cm3": 6.354, "youngs_modulus_gpa": 124.318, "mean_coordination": 5.244, "mean_bond_length_angstrom": 2.08, "formation_energy_ev_per_atom": -1.833, "static_dielectric_constant": 13.97, "refractive_index": 2.122, "bulk_modulus_gpa": 116.125, "shear_modulus_gpa": 47.034, "electronic_dielectric_constant": 4.252, "hse06_gap_between_levels_at_gamma_ev": 2.087, "failures": [], "structure_from_the_learned_potential": {"cubic_cell_side_angstrom": 10.909, "positions_angstrom": {"Ga": [[3.602, 0.545, 3.769], [9.306, 10.101, 2.051], [6.035, 6.536, 1.489], [8.613, 2.254, 5.586], [10.258, 5.024, 2.199], [2.749, 9.154, 6.356], [0.195, 0.244, 6.306], [8.973, 7.575, 3.584], [6.796, 10.501, 7.964], [6.499, 3.729, 0.107], [9.363, 2.1, 0.746], [9.33, 5.799, 8.251], [7.193, 9.156, 10.792]], "In": [[7.236, 5.448, 6.179], [8.066, 2.51, 8.524], [2.565, 8.739, 9.354], [9.94, 10.596, 9.436], [7.501, 4.249, 3.419], [4.183, 6.458, 4.133], [0.496, 5.886, 5.32], [1.03, 5.617, 9.478], [6.246, 8.974, 4.624], [1.088, 9.061, 3.503], [5.593, 2.394, 5.205], [3.782, 3.111, 1.765], [0.216, 1.988, 3.596], [3.516, 1.18, 7.343], [2.159, 6.04, 1.712], [3.602, 6.57, 7.233], [4.549, 0.736, 10.338], [6.433, 0.842, 2.285], [6.355, 6.879, 8.956], [8.919, 8.57, 6.439], [4.189, 8.971, 1.772], [1.473, 0.075, 0.812], [0.409, 3.238, 7.308], [2.719, 3.714, 4.821], [10.63, 7.799, 0.241]], "O": [[1.858, 7.193, 10.669], [10.429, 8.305, 2.288], [10.668, 1.206, 10.746], [8.157, 9.246, 3.234], [8.722, 5.907, 2.738], [2.663, 5.757, 5.494], [10.854, 5.367, 7.261], [4.275, 0.58, 5.479], [7.673, 7.34, 5.017], [6.397, 4.717, 1.679], [2.754, 1.669, 0.594], [6.952, 8.959, 8.989], [8.193, 3.103, 10.621], [9.017, 9.398, 0.24], [7.25, 9.878, 6.276], [0.067, 0.009, 2.481], [0.67, 3.622, 5.216], [4.01, 3.163, 6.394], [9.629, 2.096, 7.236], [0.712, 5.536, 3.286], [9.967, 3.161, 2.214], [5.512, 5.689, 7.335], [8.106, 6.991, 7.55], [5.237, 10.249, 3.285], [10.354, 7.747, 4.957], [5.861, 4.742, 4.669], [10.235, 6.9, 9.346], [0.108, 5.678, 0.706], [2.881, 5.124, 8.591], [7.366, 2.148, 3.929], [2.277, 2.032, 3.559], [5.559, 2.215, 0.664], [0.526, 3.611, 9.346], [3.003, 10.152, 7.861], [9.96, 0.993, 4.967], [3.657, 2.368, 9.089], [3.455, 4.733, 3.087], [8.396, 0.795, 1.636], [5.939, 10.232, 0.692], [5.679, 7.491, 3.066], [2.649, 7.679, 2.993], [8.067, 0.491, 9.055], [4.328, 7.49, 9.06], [1.936, 7.817, 7.389], [2.834, 4.462, 0.427], [8.036, 4.54, 8.139], [1.414, 1.431, 6.994], [7.021, 7.288, 0.139], [7.054, 2.128, 6.655], [3.325, 9.961, 0.015], [10.194, 9.958, 7.396], [4.795, 1.959, 3.199], [5.625, 4.795, 9.832], [4.29, 6.905, 0.988], [5.375, 0.583, 8.43], [0.679, 9.577, 10.272], [1.459, 10.028, 5.307], [4.259, 8.184, 5.591], [2.665, 10.318, 2.619], [8.685, 4.156, 5.191]], "Zn": [[2.116, 2.945, 10.135], [3.896, 5.873, 10.254], [4.509, 3.974, 8.25]]}}, "structure_relaxed_by_dft": {"cubic_cell_side_angstrom": 10.883, "positions_angstrom": {"Ga": [[3.594, 0.54, 3.754], [9.28, 10.081, 2.058], [6.03, 6.51, 1.491], [8.594, 2.243, 5.573], [10.241, 5.016, 2.201], [2.733, 9.149, 6.331], [0.165, 0.25, 6.307], [8.943, 7.555, 3.584], [6.781, 10.475, 7.937], [6.493, 3.725, 0.099], [9.357, 2.104, 0.743], [9.302, 5.772, 8.239], [7.176, 9.123, 10.767]], "In": [[7.218, 5.429, 6.161], [8.05, 2.493, 8.507], [2.547, 8.724, 9.33], [9.917, 10.57, 9.426], [7.5, 4.224, 3.403], [4.191, 6.438, 4.124], [0.513, 5.9, 5.323], [1.027, 5.605, 9.438], [6.229, 8.965, 4.609], [1.083, 9.033, 3.502], [5.579, 2.406, 5.193], [3.79, 3.114, 1.748], [0.214, 1.974, 3.603], [3.514, 1.181, 7.328], [2.164, 6.028, 1.711], [3.601, 6.571, 7.204], [4.536, 0.725, 10.312], [6.422, 0.841, 2.28], [6.342, 6.844, 8.939], [8.897, 8.542, 6.434], [4.186, 8.952, 1.758], [1.471, 0.082, 0.817], [0.428, 3.229, 7.293], [2.704, 3.707, 4.794], [10.603, 7.779, 0.248]], "O": [[1.871, 7.17, 10.636], [10.396, 8.287, 2.288], [10.668, 1.208, 10.717], [8.117, 9.234, 3.239], [8.688, 5.896, 2.717], [2.665, 5.744, 5.477], [10.829, 5.351, 7.245], [4.274, 0.562, 5.469], [7.646, 7.312, 5.014], [6.357, 4.681, 1.692], [2.758, 1.667, 0.6], [6.922, 8.925, 8.961], [8.198, 3.124, 10.594], [9.0, 9.372, 0.241], [7.244, 9.864, 6.247], [0.063, 0.017, 2.486], [0.658, 3.6, 5.197], [3.98, 3.147, 6.371], [9.622, 2.075, 7.226], [0.718, 5.541, 3.291], [9.939, 3.156, 2.226], [5.495, 5.668, 7.305], [8.08, 6.973, 7.54], [5.217, 10.231, 3.271], [10.336, 7.747, 4.95], [5.849, 4.713, 4.653], [10.197, 6.888, 9.332], [0.114, 5.665, 0.701], [2.865, 5.11, 8.54], [7.36, 2.134, 3.917], [2.274, 2.027, 3.533], [5.56, 2.201, 0.65], [0.498, 3.601, 9.333], [3.005, 10.128, 7.852], [9.91, 0.96, 4.945], [3.654, 2.371, 9.074], [3.453, 4.731, 3.066], [8.371, 0.796, 1.615], [5.916, 10.198, 0.691], [5.679, 7.48, 3.06], [2.651, 7.663, 2.999], [8.044, 0.485, 9.053], [4.32, 7.484, 9.029], [1.904, 7.793, 7.35], [2.827, 4.452, 0.413], [7.998, 4.517, 8.124], [1.411, 1.413, 7.002], [7.031, 7.248, 0.138], [7.03, 2.121, 6.649], [3.311, 9.94, 0.01], [10.156, 9.922, 7.4], [4.792, 1.969, 3.192], [5.616, 4.809, 9.81], [4.283, 6.895, 0.985], [5.365, 0.594, 8.409], [0.678, 9.549, 10.256], [1.444, 10.031, 5.288], [4.254, 8.177, 5.575], [2.648, 10.285, 2.605], [8.677, 4.152, 5.18]], "Zn": [[2.098, 2.932, 10.107], [3.863, 5.87, 10.222], [4.507, 3.968, 8.222]]}}, "run_times": ["r²SCAN response to a field in our DFT code, 4 runs (98 to 101 atoms): 26 to 36 s each on one H100."]}